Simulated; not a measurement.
{"subject": "A step of wet etching: the Si–Si bond of Si(SiH₃)(CH₃)(OH)–SiH₃, attacked in water by water, with 3 further water molecules", "context": "The cluster is a free molecule that stands for one site of silicon with carbon, with no lattice to hold it. The etchant is met in rinses and every aqueous bath. Clusters and etchants are crossed systematically, so this needn't be a workable etch, and one step's rate isn't a film's etch rate.", "cluster_smiles": "C[Si:1](O)([SiH3])[SiH3:2]", "etchant_smiles": "[OH2:3]", "numbered_atoms": "1 is the centre, 2 leaves it, and 3 or an atom like it attacks. Protons on N, O, S and halogens are free to move, so the names are of the starting forms.", "total_charge": 0, "method": {"search": "A learned potential (OrbMol-v2), with a correction for the solvent that we fitted to DFT, searched at random for the complexes, intermediates and saddles, with protons passing directly or by way of the other molecules. It kept only paths on which the named etchant breaks the named bond, though a water may bind the centre too, and which leave the cluster's other bonds whole. So an attack by another of the molecules, on another bond or on a capping group may be faster. Most of that search ran on a quicker network that we taught to copy the potential, which then refined the lowest. All structures are closed shells, so no path by way of radicals, or of the solid's own electrons and holes, was searched.", "structures_and_vibrations": "B3LYP-D4 in PySCF, in a C-PCM continuum of water with SMD's radii (but at least 2 Å for metals), then converged the lowest candidates, followed each saddle downhill to both its ends by relaxations in short steps, and gave the vibrations, by differences of its forces. Its basis is def2-SVP on H to F, and def2-TZVP on heavier atoms without the main groups' f functions, with diffuse functions on N, chalcogens and halogens. Every structure, vibration and energy here is from DFT or beyond. ", "energies": "Final energies are single points by PySCF, in the def2-TZVPD basis with density fitting, in SMD's continuum of water at 25 °C, with SMD18's radii for Br and I and at least 2 Å for each metal. Elements past Kr have def2's scalar-relativistic core potentials, and there is no other relativity, no spin–orbit coupling and no counterpoise correction. The second continuum is C-PCM, with 1.2 times the van der Waals radii (1.32 Å for H, and at least 2.4 Å for metals) and no surface tensions. The values in a vacuum are on the same structures. There most ions with two or more negative charges don't bind their last electrons, which only the basis holds in. CCSD(T) is a composite estimate of its basis limit in a vacuum, with ωB97M-V's solvation energy added: Hartree–Fock in quadruple zeta, MP2's correlation extrapolated from triple and quadruple zeta (both by PySCF), and Psi4's DLPNO-CCSD(T) less its local MP2 in triple zeta, with its normal cut-offs, but for a tight one on pairs and looser ones on triples. The bases are jun-cc-pV(n+d)Z for H, B to F and Al to Cl, cc-pwCVnZ for the d block, and aug-cc-pwCVnZ less its highest diffuse shell for the heavier p block, with core potentials from Cu on. The d block's outer cores and the heavier p block's d shells are correlated, and other cores are frozen. On 14 small reactions of ours, the local approximation was 0.014 eV (0.6% of their mean size) from canonical CCSD(T) on average, and at most 0.04 eV (3%), and bound every complex a little too weakly.", "charges_and_bond_orders": "Charges, Wiberg's bond orders (both in intrinsic atomic orbitals) and frontier levels are ωB97M-V's in SMD. Atoms are numbered by their lines in that point's own structure, and angles are in degrees.", "free_energies": "A free energy adds to each method's energy the zero-point and thermal terms of a rigid rotor and harmonic oscillator, with Grimme's free-rotor entropy for soft modes, at 1 mol/L. Each state is the lowest arrangement that was found for it, with no symmetry number or entropy of conformers, so values are for one bond. Changes of conformer and of hydrogen bonds, the moves of protons away from an intermediate's centre or within the reactants' and products' complexes, and a metal's uptake of water are all taken to be fast.", "barriers_and_rates": "The barrier is the largest rise in free energy along the path, from the separate reactants, their complex, or any intermediate that is reached before that rise's top. B3LYP-D4, with estimated thermal terms, judges which minima off the path are so reached. But where such a minimum seemed deep enough to raise the barrier, and its way in lay within about 30 kJ/mol of that top, ωB97M-V at 25 °C settles it for all methods. Every method's barrier is along the path that is lowest by ωB97M-V, which needn't be its own lowest. Rates are Eyring's, with no tunnelling or recrossing. The continuum is that of pure water at 25 °C at every temperature, which is a rough stand-in for a hot or concentrated bath, and its own entropy is counted in the energy. Bringing molecules together costs a gas's entropy here, so a barrier from the separate reactants probably grows too fast with temperature, by roughly 15 kJ/mol in 100 K, and these rates give no reliable activation energy."}, "known_errors": "These calculations missed their check against measurements, in every method. On 31 measured rates of molecules in water, ωB97M-V's barriers are 13 kJ/mol (17%) off on average, which is over a hundredfold in rate. It orders 49 of 53 clearly different pairs of molecules' rates rightly, but its differences are about as far off as the measured ones are large. Against 19 etch rates of Si, Ge and their compounds, each taken as one site's barrier, it's 27 kJ/mol (30%) off, and orders only 16 of 21 clear pairs rightly, so it doesn't predict selectivities. Its 22 activation energies are 30 kJ/mol (51%) too low on average. No molecule tested an oxidation, fluoride's attack on Si, or any bond of Si or Ge but Si–O, and nothing tested HfO₂, ZrO₂, a low-k film or any III–V compound but AlN. For Si–Si and Si–H bonds, ωB97M-V's barriers are 4 kJ/mol (5%) off on average against five etch rates of silicon, in baths with no oxidant. In our own tests, three new searches in place of the one, with an earlier and less thorough way of following them up, moved 102 barriers by 4 kJ/mol (6%) on average, 13 of them by over 10, and by at most 26. Converging and vibrating the structures again in a triple-zeta basis on every atom moved 21 smaller cases' barriers by 1.2 kJ/mol (1.4%) on average, and by at most 4. The forces leave out the grid's response. Adding it, on a finer grid, moved 34 structures' free energies by 0.3 kJ/mol on average (0.4% of a typical barrier), and by at most 3.", "separate_reactants": {"about": "The zero of every level is the cluster alone at 1 mol/L, and the etchant together with its waters at 13.8 mol/L, which is pure water's 55.3 shared among such clusters, each in the continuum.", "cluster": {"centre": "Si2", "centre's_charge": 0.92, "centre's_neighbours": [{"atoms": "Si2–Si5", "group": "SiH₃, which leaves", "length_ang": 2.357, "bond_order": 0.94, "charge": 0.33}, {"atoms": "Si2–C1", "group": "CH₃", "length_ang": 1.865, "bond_order": 0.89, "charge": -0.88, "angle_from_the_leaving_atom": 111}, {"atoms": "Si2–O3", "group": "OH", "length_ang": 1.68, "bond_order": 0.73, "charge": -0.91, "hydrogen_bonds_accepted": 0, "angle_from_the_leaving_atom": 110}, {"atoms": "Si2–Si4", "group": "SiH₃", "length_ang": 2.357, "bond_order": 0.94, "charge": 0.33, "angle_from_the_leaving_atom": 109}], "highest_filled_eV": -9.05, "lowest_empty_eV": 0.894}, "etchant_with_its_waters": {"molecules": "4 H₂O", "highest_filled_eV": -11.552}}, "mechanism": "direct: no adduct of the new group was found to lie on the path", "lowest_path_found": [{"point": "the reactants' complex", "molecules": "Si₃CH₁₀O + 4 H₂O", "free_energy_at_25_C_kJ_per_mol": {"ωB97M-V": 13.1, "PBE0-D3(BJ)": 7.6, "r²SCAN-D4": 9.0, "LC-ωPBE-D3(BJ)": 11.6, "CCSD(T)": 14.9, "ωB97M-V in C-PCM": 14.6}, "energy_without_thermal_terms_by_ωB97M-V_kJ_per_mol": -31.8, "centre": "Si2", "centre's_charge": 0.91, "centre's_neighbours": [{"atoms": "Si2–Si5", "group": "SiH₃, which leaves", "length_ang": 2.359, "bond_order": 0.94, "charge": 0.32}, {"atoms": "Si2–C1", "group": "CH₃", "length_ang": 1.866, "bond_order": 0.9, "charge": -0.88, "angle_from_the_leaving_atom": 110}, {"atoms": "Si2–O3", "group": "OH", "length_ang": 1.675, "bond_order": 0.74, "charge": -0.89, "hydrogen_bonds_accepted": 1, "angle_from_the_leaving_atom": 110}, {"atoms": "Si2–Si4", "group": "SiH₃", "length_ang": 2.357, "bond_order": 0.94, "charge": 0.34, "angle_from_the_leaving_atom": 109}], "imaginary_modes_counted_as_real_per_cm": ["23i"]}, {"point": "saddle 1", "what": "Between the two ends of its descents, Si2–O6 forms, Si2–Si5 breaks and H20 moves from O6 to O8.", "unstable_mode_per_cm": "87i", "that_mode_mostly_changes": ["Si2–Si5"], "free_energy_at_25_C_kJ_per_mol": {"ωB97M-V": 106.0, "PBE0-D3(BJ)": 105.6, "r²SCAN-D4": 103.5, "LC-ωPBE-D3(BJ)": 119.9, "CCSD(T)": 120.5, "ωB97M-V in C-PCM": 115.8}, "energy_without_thermal_terms_by_ωB97M-V_kJ_per_mol": 56.5, "centre": "Si2", "centre's_charge": 1.28, "centre's_neighbours": [{"atoms": "Si2–Si5", "group": "SiH₃, which leaves", "length_ang": 3.111, "bond_order": 0.28, "charge": -0.2}, {"atoms": "Si2–C1", "group": "CH₃", "length_ang": 1.869, "bond_order": 0.84, "charge": -0.9, "angle_from_the_leaving_atom": 82}, {"atoms": "Si2–O3", "group": "OH", "length_ang": 1.695, "bond_order": 0.69, "charge": -0.87, "hydrogen_bonds_accepted": 1, "angle_from_the_leaving_atom": 83}, {"atoms": "Si2–Si4", "group": "SiH₃", "length_ang": 2.33, "bond_order": 0.94, "charge": 0.32, "angle_from_the_leaving_atom": 76}, {"atoms": "Si2–O6", "group": "OH", "length_ang": 1.74, "bond_order": 0.6, "charge": -0.85, "hydrogen_bonds_accepted": 1, "angle_from_the_leaving_atom": 178}], "other_changing_bonds": [{"atoms": "O6–H20", "length_ang": 1.526, "bond_order": 0.19}, {"atoms": "O8–H20", "length_ang": 1.033, "bond_order": 0.64}]}, {"point": "intermediate 1", "what": "an intermediate with the bond broken and a new group on the centre", "molecules": "Si₂CH₈O₂ + SiH₃⁻ + H₃O⁺ + 2 H₂O", "free_energy_at_25_C_kJ_per_mol": {"ωB97M-V": 80.8, "PBE0-D3(BJ)": 79.3, "r²SCAN-D4": 73.0, "LC-ωPBE-D3(BJ)": 95.6, "CCSD(T)": 94.6, "ωB97M-V in C-PCM": 88.7}, "energy_without_thermal_terms_by_ωB97M-V_kJ_per_mol": 36.5, "centre": "Si2", "centre's_charge": 1.38, "centre's_neighbours": [{"atoms": "Si2–Si5", "group": "SiH₃, which leaves", "length_ang": 4.168, "bond_order": 0, "charge": -0.22}, {"atoms": "Si2–C1", "group": "CH₃", "length_ang": 1.85, "bond_order": 0.86, "charge": -0.91, "angle_from_the_leaving_atom": 149}, {"atoms": "Si2–O3", "group": "OH", "length_ang": 1.666, "bond_order": 0.74, "charge": -0.88, "hydrogen_bonds_accepted": 1, "angle_from_the_leaving_atom": 45}, {"atoms": "Si2–Si4", "group": "SiH₃", "length_ang": 2.355, "bond_order": 0.93, "charge": 0.31, "angle_from_the_leaving_atom": 73}, {"atoms": "Si2–O9", "group": "OH", "length_ang": 1.681, "bond_order": 0.71, "charge": -0.88, "hydrogen_bonds_accepted": 1, "angle_from_the_leaving_atom": 98}]}, {"point": "saddle 2", "what": "Between the two ends of its descents, H13 moves from O3 to Si5 and H20 moves from O6 to O3.", "unstable_mode_per_cm": "784i", "that_mode_mostly_changes": ["Si5–H13", "O3–H13"], "free_energy_at_25_C_kJ_per_mol": {"ωB97M-V": 77.9, "PBE0-D3(BJ)": 72.9, "r²SCAN-D4": 62.6, "LC-ωPBE-D3(BJ)": 89.6, "CCSD(T)": 90.3, "ωB97M-V in C-PCM": 83.7}, "energy_without_thermal_terms_by_ωB97M-V_kJ_per_mol": 46.4, "note": "By ωB97M-V, with the thermal terms, it lies under a neighbouring minimum, and so is no barrier from that side.", "centre": "Si2", "centre's_charge": 1.41, "centre's_neighbours": [{"atoms": "Si2–Si5", "group": "SiH₃, which leaves", "length_ang": 4.133, "bond_order": 0, "charge": -0.08}, {"atoms": "Si2–C1", "group": "CH₃", "length_ang": 1.857, "bond_order": 0.83, "charge": -0.92, "angle_from_the_leaving_atom": 141}, {"atoms": "Si2–O3", "group": "OH", "length_ang": 1.644, "bond_order": 0.8, "charge": -0.91, "hydrogen_bonds_accepted": 1, "angle_from_the_leaving_atom": 41}, {"atoms": "Si2–Si4", "group": "SiH₃", "length_ang": 2.359, "bond_order": 0.91, "charge": 0.28, "angle_from_the_leaving_atom": 72}, {"atoms": "Si2–O9", "group": "OH", "length_ang": 1.686, "bond_order": 0.68, "charge": -0.88, "hydrogen_bonds_accepted": 1, "angle_from_the_leaving_atom": 105}], "other_changing_bonds": [{"atoms": "O3–H13", "length_ang": 1.153, "bond_order": 0.47}, {"atoms": "O3–H20", "length_ang": 1.473, "bond_order": 0.22}, {"atoms": "Si5–H13", "length_ang": 1.934, "bond_order": 0.44}, {"atoms": "O6–H20", "length_ang": 1.047, "bond_order": 0.61}], "other_imaginary_modes_counted_as_real_per_cm": ["12i"]}, {"point": "the products' complex", "molecules": "Si₂CH₈O₂ + SiH₄ + 3 H₂O", "free_energy_at_25_C_kJ_per_mol": {"ωB97M-V": -90.8, "PBE0-D3(BJ)": -69.3, "r²SCAN-D4": -81.5, "LC-ωPBE-D3(BJ)": -78.3, "CCSD(T)": -81.9, "ωB97M-V in C-PCM": -87.7}, "energy_without_thermal_terms_by_ωB97M-V_kJ_per_mol": -129.3, "centre": "Si2", "centre's_charge": 1.43, "centre's_neighbours": [{"atoms": "Si2–Si5", "group": "SiH₄, which leaves", "length_ang": 4.182, "bond_order": 0, "charge": 0.58}, {"atoms": "Si2–C1", "group": "CH₃", "length_ang": 1.852, "bond_order": 0.85, "charge": -0.91}, {"atoms": "Si2–O3", "group": "OH", "length_ang": 1.66, "bond_order": 0.76, "charge": -0.93, "hydrogen_bonds_accepted": 0}, {"atoms": "Si2–Si4", "group": "SiH₃", "length_ang": 2.361, "bond_order": 0.89, "charge": 0.26}, {"atoms": "Si2–O8", "group": "OH", "length_ang": 1.656, "bond_order": 0.75, "charge": -0.92, "hydrogen_bonds_accepted": 0}]}], "barrier": {"at_25_C_kJ_per_mol": {"ωB97M-V": 106.0, "PBE0-D3(BJ)": 105.6, "r²SCAN-D4": 103.5, "LC-ωPBE-D3(BJ)": 119.9, "CCSD(T)": 120.5, "ωB97M-V in C-PCM": 115.8}, "range_over_the_methods_kJ_per_mol": 17.0, "that_range_as_percent_of_ωB97M-V's_barrier": 16, "by_ωB97M-V_it_runs": "from the separate reactants to saddle 1", "its_parts_by_ωB97M-V_kJ_per_mol": {"energy_in_a_vacuum": 122.5, "the_continuum": -66.0, "zero_point_energy": 3.8, "thermal_enthalpy": -2.2, "minus_T_times_entropy": 47.9}, "the_same_rise_by_the_structures'_B3LYP-D4_kJ_per_mol": 120.1}, "rates": [{"celsius": 25, "barrier_by_ωB97M-V_kJ_per_mol": 106.0, "log10_of_the_rate_per_second_in_pure_water": {"ωB97M-V": -5.8, "PBE0-D3(BJ)": -5.7, "r²SCAN-D4": -5.3, "LC-ωPBE-D3(BJ)": -8.2, "CCSD(T)": -8.3, "ωB97M-V in C-PCM": -7.5}}, {"celsius": 80, "barrier_by_ωB97M-V_kJ_per_mol": 115.4, "log10_of_the_rate_per_second_in_pure_water": {"ωB97M-V": -4.2, "PBE0-D3(BJ)": -4.2, "r²SCAN-D4": -3.8, "LC-ωPBE-D3(BJ)": -6.3, "CCSD(T)": -6.4, "ωB97M-V in C-PCM": -5.7}}, {"celsius": 160, "barrier_by_ωB97M-V_kJ_per_mol": 129.3, "log10_of_the_rate_per_second_in_pure_water": {"ωB97M-V": -2.6, "PBE0-D3(BJ)": -2.6, "r²SCAN-D4": -2.3, "LC-ωPBE-D3(BJ)": -4.3, "CCSD(T)": -4.4, "ωB97M-V in C-PCM": -3.8}}], "another_path": {"mechanism": "direct: no adduct of the new group was found to lie on the path", "points": ["the reactants' complex", {"point": "saddle 3", "what": "Between the two ends of its descents, Si2–O8 forms and Si2–Si5 breaks.", "unstable_mode_per_cm": "93i", "that_mode_mostly_changes": ["Si2–Si5"], "free_energy_at_25_C_kJ_per_mol": {"ωB97M-V": 107.0, "PBE0-D3(BJ)": 109.8, "r²SCAN-D4": 107.3, "LC-ωPBE-D3(BJ)": 122.7, "CCSD(T)": 121.0, "ωB97M-V in C-PCM": 113.5}, "energy_without_thermal_terms_by_ωB97M-V_kJ_per_mol": 67.8, "centre": "Si2", "centre's_charge": 1.34, "centre's_neighbours": [{"atoms": "Si2–Si5", "group": "SiH₃, which leaves", "length_ang": 3.431, "bond_order": 0.14, "charge": -0.28}, {"atoms": "Si2–C1", "group": "CH₃", "length_ang": 1.853, "bond_order": 0.85, "charge": -0.91, "angle_from_the_leaving_atom": 89}, {"atoms": "Si2–O3", "group": "OH", "length_ang": 1.662, "bond_order": 0.74, "charge": -0.92, "hydrogen_bonds_accepted": 0, "angle_from_the_leaving_atom": 75}, {"atoms": "Si2–Si4", "group": "SiH₃", "length_ang": 2.338, "bond_order": 0.94, "charge": 0.33, "angle_from_the_leaving_atom": 73}, {"atoms": "Si2–O8", "group": "OH₂", "length_ang": 1.752, "bond_order": 0.57, "charge": -0.73, "hydrogen_bonds_accepted": 0, "angle_from_the_leaving_atom": 170}]}, {"point": "intermediate 2", "what": "an intermediate with the bond broken and a new group on the centre", "molecules": "Si₂CH₉O₂⁺ + SiH₃⁻ + 3 H₂O", "free_energy_at_25_C_kJ_per_mol": {"ωB97M-V": 88.8, "PBE0-D3(BJ)": 87.1, "r²SCAN-D4": 80.9, "LC-ωPBE-D3(BJ)": 102.1, "CCSD(T)": 105.5, "ωB97M-V in C-PCM": 95.5}, "energy_without_thermal_terms_by_ωB97M-V_kJ_per_mol": 49.3, "centre": "Si2", "centre's_charge": 1.35, "centre's_neighbours": [{"atoms": "Si2–Si5", "group": "SiH₃, which leaves", "length_ang": 4.027, "bond_order": 0, "charge": -0.24}, {"atoms": "Si2–C1", "group": "CH₃", "length_ang": 1.845, "bond_order": 0.88, "charge": -0.9, "angle_from_the_leaving_atom": 158}, {"atoms": "Si2–O3", "group": "OH", "length_ang": 1.648, "bond_order": 0.79, "charge": -0.9, "hydrogen_bonds_accepted": 1, "angle_from_the_leaving_atom": 51}, {"atoms": "Si2–Si4", "group": "SiH₃", "length_ang": 2.35, "bond_order": 0.94, "charge": 0.34, "angle_from_the_leaving_atom": 72}, {"atoms": "Si2–O8", "group": "OH₂", "length_ang": 1.734, "bond_order": 0.6, "charge": -0.75, "hydrogen_bonds_accepted": 0, "angle_from_the_leaving_atom": 91}]}, {"point": "saddle 4", "what": "Between the two ends of its descents, H24 moves from O8 to O6.", "unstable_mode_per_cm": "252i", "that_mode_mostly_changes": ["O6–H24", "O8–H24"], "free_energy_at_25_C_kJ_per_mol": {"ωB97M-V": 87.6, "PBE0-D3(BJ)": 85.1, "r²SCAN-D4": 78.4, "LC-ωPBE-D3(BJ)": 100.4, "CCSD(T)": 104.7, "ωB97M-V in C-PCM": 94.7}, "energy_without_thermal_terms_by_ωB97M-V_kJ_per_mol": 49.5, "note": "By ωB97M-V, with the thermal terms, it lies under a neighbouring minimum, and so is no barrier from that side.", "centre": "Si2", "centre's_charge": 1.35, "centre's_neighbours": [{"atoms": "Si2–Si5", "group": "SiH₃, which leaves", "length_ang": 4.028, "bond_order": 0, "charge": -0.24}, {"atoms": "Si2–C1", "group": "CH₃", "length_ang": 1.846, "bond_order": 0.88, "charge": -0.9, "angle_from_the_leaving_atom": 158}, {"atoms": "Si2–O3", "group": "OH", "length_ang": 1.65, "bond_order": 0.79, "charge": -0.9, "hydrogen_bonds_accepted": 1, "angle_from_the_leaving_atom": 51}, {"atoms": "Si2–Si4", "group": "SiH₃", "length_ang": 2.351, "bond_order": 0.94, "charge": 0.33, "angle_from_the_leaving_atom": 72}, {"atoms": "Si2–O8", "group": "OH₂", "length_ang": 1.725, "bond_order": 0.62, "charge": -0.76, "hydrogen_bonds_accepted": 0, "angle_from_the_leaving_atom": 91}], "other_changing_bonds": [{"atoms": "O6–H24", "length_ang": 1.299, "bond_order": 0.34}, {"atoms": "O8–H24", "length_ang": 1.135, "bond_order": 0.49}]}, "intermediate 1", "saddle 2", "the products' complex"], "barrier_at_25_C_kJ_per_mol": {"ωB97M-V": 107.0, "PBE0-D3(BJ)": 109.8, "r²SCAN-D4": 107.3, "LC-ωPBE-D3(BJ)": 122.7, "CCSD(T)": 121.0, "ωB97M-V in C-PCM": 113.5}}, "net_reaction": {"about": "That bond's reaction with the neutral reagent, between separate molecules in the continuum with no explicit water, each at 1 mol/L but for water, which is pure. Against eight measured equilibria, ωB97M-V's net reactions are 28 kJ/mol (109%) too favourable for the four in which HF replaces a borate's OH, and 6 (47%) off on average for the rest.", "smiles": "C[Si](O)([SiH3])[SiH3] + O >> C[Si](O)(O)[SiH3] + [SiH4]", "free_energy_at_25_C_kJ_per_mol": {"ωB97M-V": -117.0, "PBE0-D3(BJ)": -94.6, "r²SCAN-D4": -109.6, "LC-ωPBE-D3(BJ)": -102.3, "CCSD(T)": -110.5, "ωB97M-V in C-PCM": -121.1}, "energy_without_thermal_terms_by_ωB97M-V_kJ_per_mol": -101.9}, "other_saddles_or_held_points": {"about": "These are the structures' own B3LYP-D4 energies, with no thermal terms, above the reactants' complex. None is on the paths above.", "list": [{"between": ["intermediate 1", "an adduct"], "is_a_saddle": true, "energy_kJ_per_mol": 107.2, "changing_bonds_ang": ["Si–Si 3.02"]}, {"between": ["the reactants' complex", "an adduct"], "is_a_saddle": true, "energy_kJ_per_mol": 109.8, "changing_bonds_ang": ["Si–O 1.83", "O–H 1.23", "O–H 1.02", "O–H 1.56", "O–H 1.19"]}]}, "starts_in_the_search": 8189, "series": ["Si(SiH₃)(OH)R–SiH₃, in which what changes is the group R on the centre", "Si(SiH₃)(CH₃)(OH)–SiH₃ with each etchant"], "structures_ang": {"the separate cluster": ["C -0.356 -0.721 1.821", "Si 0.372 -0.160 0.198", "O 2.010 -0.525 0.285", "Si 0.073 2.158 -0.106", "Si -0.616 -1.307 -1.609", "H -0.205 -1.803 1.962", "H -1.439 -0.517 1.843", "H 0.114 -0.187 2.663", "H 2.569 -0.293 -0.472", "H -1.375 2.488 -0.214", "H 0.743 2.626 -1.351", "H 0.638 2.932 1.035", "H -0.496 -2.783 -1.445", "H 0.031 -0.937 -2.898", "H -2.063 -0.971 -1.712"], "the reactants' complex": ["C 2.301 -0.545 -1.978", "Si 1.254 0.370 -0.734", "O 1.090 -0.637 0.594", "Si 2.270 2.387 -0.060", "Si -0.865 0.857 -1.651", "O -2.720 0.367 1.923", "O -2.887 -1.938 0.471", "O -0.121 0.413 2.715", "O -0.353 -2.927 0.204", "H 2.436 0.064 -2.887", "H 1.819 -1.493 -2.267", "H 3.296 -0.770 -1.560", "H 0.226 -2.144 0.375", "H 1.479 3.042 1.018", "H 3.647 2.156 0.462", "H 2.364 3.339 -1.201", "H -0.717 1.693 -2.875", "H -1.594 -0.385 -2.033", "H -1.719 1.610 -0.693", "H -2.849 1.097 1.298", "H -1.079 0.444 2.453", "H -3.187 -1.755 -0.432", "H -1.977 -2.318 0.364", "H 0.141 1.340 2.831", "H 0.657 -0.244 1.407", "H -2.793 -0.453 1.370", "H -0.120 -3.571 0.889"], "saddle 1": ["C -0.561 0.148 -1.340", "Si -0.690 0.255 0.521", "O 0.728 0.679 1.346", "Si -2.685 0.951 1.505", "Si -0.785 3.309 -0.070", "O -0.603 -1.443 0.887", "O 1.501 -2.675 -2.526", "O 1.483 -2.661 0.061", "O 2.993 -0.752 0.835", "H -0.757 -0.883 -1.677", "H -1.276 0.820 -1.835", "H 0.452 0.433 -1.668", "H 0.859 1.642 1.328", "H -3.529 1.683 0.523", "H -2.420 1.845 2.664", "H -3.530 -0.172 2.032", "H -1.721 3.507 -1.252", "H -1.238 4.492 0.775", "H 0.464 3.944 -0.674", "H 0.595 -2.237 0.374", "H -0.736 -1.686 1.817", "H 1.475 -2.684 -0.959", "H 0.924 -1.965 -2.854", "H 2.194 -1.976 0.353", "H 1.140 -3.490 -2.912", "H 3.484 -0.924 1.654", "H 2.239 -0.160 1.091"], "intermediate 1": ["C -0.370 -2.601 -1.726", "Si -0.275 -0.786 -1.382", "O -0.785 -0.536 0.184", "Si -1.509 0.592 -2.839", "Si -1.515 2.514 0.843", "O 0.822 -1.006 2.146", "O 0.911 1.271 3.345", "O 2.885 -1.268 0.648", "O 1.356 -0.398 -1.510", "H 0.253 -3.156 -1.004", "H -1.407 -2.959 -1.636", "H -0.010 -2.826 -2.742", "H -1.085 0.440 0.399", "H -1.429 0.054 -4.226", "H -0.971 1.978 -2.858", "H -2.942 0.643 -2.447", "H -1.061 3.633 -0.083", "H -2.890 3.068 1.189", "H -0.796 3.025 2.099", "H 0.130 -0.871 1.402", "H 0.871 -0.115 2.652", "H 0.607 1.238 4.267", "H 2.452 -1.016 -0.201", "H 1.708 -1.141 1.642", "H 3.175 -2.186 0.530", "H 1.596 0.538 -1.587", "H 0.282 1.870 2.891"], "saddle 2": ["C -0.722 -2.608 -1.703", "Si -0.282 -0.838 -1.353", "O -0.601 -0.454 0.214", "Si -1.391 0.666 -2.792", "Si -1.533 2.415 0.867", "O 0.984 -0.874 2.123", "O 0.861 1.320 3.504", "O 3.068 -0.895 0.618", "O 1.382 -0.630 -1.530", "H -0.212 -3.281 -0.994", "H -1.810 -2.761 -1.608", "H -0.424 -2.889 -2.726", "H -0.967 0.618 0.429", "H -1.329 0.169 -4.196", "H -0.774 2.019 -2.771", "H -2.829 0.807 -2.431", "H -1.191 3.568 -0.052", "H -2.993 2.713 1.138", "H -0.939 2.964 2.161", "H 0.289 -0.742 1.351", "H 0.952 -0.029 2.691", "H 0.503 1.193 4.398", "H 2.552 -0.831 -0.224", "H 1.885 -0.902 1.637", "H 3.525 -1.750 0.577", "H 1.782 -0.865 -2.381", "H 0.215 1.899 3.053"], "the products' complex": ["C 0.734 -1.566 -2.801", "Si -0.284 -0.693 -1.522", "O -1.797 -0.450 -2.160", "Si -0.534 -1.934 0.471", "Si 3.139 0.307 0.662", "O -3.261 1.046 -0.404", "O -0.427 1.245 3.155", "O 0.454 0.752 -1.193", "O -0.974 2.181 0.651", "H 1.751 -1.753 -2.424", "H 0.280 -2.533 -3.067", "H 0.808 -0.953 -3.715", "H -2.423 0.046 -1.575", "H -1.278 -1.160 1.504", "H -1.303 -3.186 0.220", "H 0.772 -2.331 1.067", "H 1.949 0.341 1.541", "H 4.347 0.111 1.506", "H 3.274 1.591 -0.067", "H -3.693 0.515 0.283", "H -2.512 1.498 0.053", "H 0.508 0.983 3.161", "H -0.909 0.404 3.223", "H 0.022 1.325 -0.513", "H 3.040 -0.819 -0.295", "H -0.913 3.149 0.663", "H -0.770 1.885 1.575"], "saddle 3": ["C 2.366 -0.272 -0.401", "Si 0.640 0.400 -0.361", "O 0.166 1.078 1.081", "Si -0.160 1.460 -2.286", "Si 1.959 3.568 -0.370", "O -2.696 -2.836 1.966", "O -2.816 -1.149 -0.214", "O -0.296 -1.079 -0.287", "O 0.015 -2.862 1.459", "H 3.111 0.534 -0.452", "H 2.556 -0.868 0.508", "H 2.494 -0.927 -1.278", "H -1.338 -1.040 -0.313", "H -0.850 0.484 -3.184", "H -1.147 2.513 -1.936", "H 0.953 2.060 -3.064", "H 2.618 4.434 0.703", "H 1.448 4.708 -1.247", "H 3.223 3.259 -1.165", "H -2.969 -2.461 2.819", "H -3.170 -3.681 1.901", "H 0.512 1.999 1.087", "H -3.223 -0.298 0.016", "H -0.075 -1.805 0.436", "H -2.922 -1.721 0.585", "H -0.923 -2.930 1.765", "H 0.524 -2.569 2.232"], "intermediate 2": ["C -2.477 1.209 -0.858", "Si -1.164 0.235 -0.002", "O -0.583 -0.912 -1.034", "Si -1.700 -0.643 2.111", "Si 1.317 -2.852 0.734", "O 1.073 2.430 -1.730", "O 0.766 0.222 -3.209", "O 0.116 1.370 0.280", "O 2.057 0.645 1.733", "H -3.340 0.564 -1.086", "H -2.092 1.623 -1.804", "H -2.821 2.041 -0.223", "H 0.019 -1.609 -0.571", "H -0.483 -0.927 2.910", "H -2.537 0.337 2.856", "H -2.479 -1.896 1.939", "H 2.375 -3.802 0.190", "H 0.777 -3.750 1.838", "H 2.264 -2.038 1.626", "H 0.514 3.142 -2.082", "H 1.022 1.681 -2.391", "H 1.590 -0.255 -3.395", "H 0.317 -0.300 -2.503", "H 0.526 1.891 -0.582", "H 0.906 1.088 0.897", "H 1.911 0.841 2.673", "H 2.127 -0.333 1.684"], "saddle 4": ["C -2.491 1.211 -0.849", "Si -1.164 0.246 -0.002", "O -0.598 -0.907 -1.039", "Si -1.695 -0.643 2.109", "Si 1.319 -2.842 0.720", "O 1.094 2.394 -1.715", "O 0.771 0.224 -3.197", "O 0.111 1.378 0.263", "O 2.051 0.656 1.758", "H -3.351 0.561 -1.076", "H -2.113 1.629 -1.797", "H -2.837 2.040 -0.213", "H 0.008 -1.601 -0.579", "H -0.477 -0.925 2.909", "H -2.537 0.327 2.861", "H -2.466 -1.901 1.936", "H 2.372 -3.798 0.173", "H 0.786 -3.736 1.832", "H 2.276 -2.028 1.602", "H 0.548 3.118 -2.064", "H 1.037 1.643 -2.383", "H 1.590 -0.261 -3.386", "H 0.311 -0.301 -2.500", "H 0.556 1.901 -0.640", "H 0.884 1.105 0.888", "H 1.883 0.831 2.698", "H 2.129 -0.320 1.693"]}, "run_times": ["search by a learned potential (OrbMol-v2) plus a model of solvation (27 atoms): 702 s on 32 vCPUs (AMD EPYC).", "convergence of saddles, with the descents to their ends, by B3LYP-D4 in C-PCM water, in PySCF, 7 runs (27 atoms): 345 to 1,111 s each on 8 vCPUs (AMD EPYC).", "relaxation of the lowest candidates by B3LYP-D4 in C-PCM water, in PySCF, 4 runs (27 atoms): 273 to 413 s each on 8 vCPUs (AMD EPYC, Intel Xeon).", "vibrations by B3LYP-D4 in C-PCM water, in PySCF, 9 runs (15 to 27 atoms): 103 to 882 s each on 16 vCPUs (AMD EPYC, Intel Xeon).", "def2-TZVPD single points in PySCF, in four functionals in SMD water, and in ωB97M-V also in C-PCM and a vacuum, 16 runs (3 to 27 atoms): 18 to 950 s each on 4 vCPUs (AMD EPYC, Intel Xeon).", "search by a learned potential (OrbMol-v2) plus a model of solvation, 3 runs (12 to 15 atoms): 21 to 287 s each on 16 vCPUs (AMD EPYC).", "relaxation of the lowest candidates by B3LYP-D4 in C-PCM water, in PySCF, 5 runs (3 to 15 atoms): 15 to 137 s each on 4 vCPUs (AMD EPYC).", "vibrations by B3LYP-D4 in C-PCM water, in PySCF, 4 runs (3 to 13 atoms): 7 to 262 s each on 4 vCPUs (AMD EPYC, Intel Xeon).", "search by a learned potential (OrbMol-v2) plus a model of solvation, 2 runs (3 to 5 atoms): 10 to 16 s each on 4 vCPUs (AMD EPYC)."]}